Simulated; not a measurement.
{"formula": "Sr2CuO2F2", "space_group": "I4/mmm", "property": "relaxed structure and formation energy", "method": {"name": "r²SCAN+U (U = 3 eV on Cu)", "program": "dft", "known_error": "On oxides, oxysalts and halides of mono- and divalent Cu in our tests, each left out of the fit of its elements' energies, it missed measured formation enthalpies by 0.02 eV per atom on average. Its competing phases and elements may have used any of our builds. Put on one zero, their energies agreed within 0.13 meV per atom in nine of ten, but about one magnetic run in fifty ended in another state."}, "notes": ["A learned potential took the relaxation's first steps, and DFT finished it. No distortion of lower symmetry was looked for, except any that an order of spins or orbitals brings, so the crystal may be unstable against one.", "The hull is built from a list of measured and predicted phases of these elements, in the same method. Most of those were relaxed by a learned potential and then loosely by DFT, which in a few left the potential's cell as it was.", "The energies of the metals with a U, and of O₂, F₂ and Cl₂, each have a shift that is fitted to measured formation enthalpies.", "The formation energy is relative to fcc Sr (ferromagnetic in r²SCAN, unlike the real metal; the moments lower that metal by about 8 meV per Sr atom), Cu's fitted energy, O₂'s fitted energy and F₂'s fitted energy.", "Its gap is called direct or indirect in the zone of the magnetic cell, which is twice as large as the crystal's primitive cell and folds its bands.", "In our tests on ten oxides and oxychlorides of divalent Cu, the gap in r²SCAN with a U missed measured ones by 0.4 eV on average, and was from 1.0 too narrow to 0.4 too wide.", "r²SCAN+U can choose the wrong magnetic order, or give one to a crystal that really has none."], "caution": "Some of these results are doubtful; see the notes after them.", "values": {"formation_energy_eV_per_atom": -2.915, "energy_above_hull_meV_per_atom": 47, "band_gap_eV": 1.33, "gap_is_direct": false, "least_direct_gap_eV": 2.12, "density_g_per_cm3": 5.17, "volume_Å3_per_atom": 14.17, "magnetic_order": "antiferromagnetic", "kind_of_order_is_decided_in_this_method": true, "net_moment_μB_per_formula_unit": 0.0, "dimensions_of_bonding": 3, "is_polar": false, "nearest_neighbours_Å": {"Cu–O": 1.92, "Sr–F": 2.47}, "neighbours": {"Sr": "5 F (1 at 2.47 and 4 at 2.85 Å) and 4 O at 2.56 Å", "Cu": "4 O at 1.92 Å and 2 F at 2.54 Å [CuO₄ square]", "O": "2 Cu at 1.92 Å (180° apart) and 4 Sr at 2.56 Å", "F": "5 Sr (1 at 2.47 and 4 at 2.85 Å) and 1 Cu at 2.54 Å"}, "shortest_distances_of_other_pairs_Å": {"Sr–Cu": 3.21, "Sr–Sr": 3.39, "Cu–Cu": 3.85}, "lowest_mixture_of_other_formulas": [{"formula": "SrCuO2", "space_group": "Cmcm", "share_of_atoms": 0.571, "formation_energy_eV_per_atom": -1.993, "structure_is_from": "the Materials Project"}, {"formula": "SrF2", "space_group": "Fm-3m", "share_of_atoms": 0.429, "formation_energy_eV_per_atom": -4.254, "structure_is_from": "the Materials Project"}], "energy_above_that_mixture_meV_per_atom": 47}, "structure": {"cell": {"a": 3.846, "c": 13.406}, "sites": [["Sr", "4e", 0, 0, 0.3735], ["Cu", "2a", 0, 0, 0], ["O", "4c", 0, 0.5, 0], ["F", "4e", 0, 0, 0.1892]], "relaxed_in": "r²SCAN+U (U = 3 eV on Cu)", "before_relaxation": {"source": "a calculated one from the Open Quantum Materials Database", "space_group": "I4/mmm", "cell": {"a": 3.81, "c": 13.395}, "sites": [["Sr", "4e", 0, 0, 0.3726], ["Cu", "2a", 0, 0, 0], ["O", "4c", 0, 0.5, 0], ["F", "4e", 0, 0, 0.1896]]}}, "notes_on_the_results": {"notes": ["Through its 4 O and 5 F, Sr shares faces with 5 Sr and 4 Cu, edges with 4 Sr, and corners with 8 Sr and 1 Cu. Through its 4 O and 2 F, Cu shares faces with 8 Sr, and corners with 2 Sr and 4 Cu (Cu–O–Cu 180°).", "Another structure of this formula, one from the Materials Project in space group I4/mmm too but with its atoms arranged differently, lies 27 meV per atom below the crystal. That structure has a formation energy of −2.941 eV per atom and 14.4 Å³ per atom, and is listed with 7 atoms in its primitive cell. On its own mesh of k-points, that structure's gap is 0.8 eV in r²SCAN+U (a full calculation may find another magnetic order, and a gap that differs by about 1 eV).", "Occupations of the d shells' natural orbitals, out of 1 for each spin, with U = 3 eV on Cu: Cu, majority 1.00 × 3, 0.98, 0.97 and minority 1.00 × 3, 0.98, 0.43.", "The electrons with a U may settle in several states, and this is the lowest that a search found in this cell."]}, "run_times": {"relaxation_and_ground_state": ["The learned potential PET-MAD, first guess at the structure, which DFT may not use (7 atoms): 13 s on 4 vCPUs (AMD EPYC).", "r²SCAN+U single point, 9 runs: from 6 s (7 atoms, 288 k-points, light settings) to 20 s (7 atoms, 972 k-points, spin-polarised) on 4 vCPUs (AMD EPYC), summing to 1.8 min.", "r²SCAN+U single point, 2 runs (14 atoms, spin-polarised): 8 s (144 k-points, light settings) and 13 s (200 k-points) on 16 vCPUs (AMD EPYC).", "r²SCAN+U search for the lowest filling of the orbitals, 2 runs (spin-polarised, light settings): 9 s (14 atoms, 3×3×3 k-mesh) and 11 s (7 atoms, 32 k-points) on 4 vCPUs (AMD EPYC).", "r²SCAN+U relaxation, 2 runs (7 atoms, spin-polarised): 11 s (400 k-points, 7 steps) and 12 s (972 k-points, 5 steps) on 16 vCPUs (AMD EPYC).", "r²SCAN+U single point with band energies, 2 runs (14 atoms, 200 k-points, spin-polarised): 14 s (bands at 60 k-points) and 19 s (bands at 19 k-points) on 16 vCPUs (AMD EPYC).", "Together these used 30 vCPU-minutes."]}}